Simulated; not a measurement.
{"formula": "Gd2O3", "space_group": "P-3m1", "property": "electronic permittivity and Born charges", "method": {"name": "HSE06 perturbation theory, with the ions held, on the structure from r²SCAN, in its magnetic order and averaged over that order's domains", "program": "dft", "known_error": "In our tests of HSE06 on 15 magnetic insulators, beside four in which it gave no value or didn't finish, the electronic permittivity was typically 6% from the measured one, and no crystal's mean error was much over 10%, except in two compounds of Eu, whose values were 20 and 51% too high."}, "notes": ["The indices and the reflectance, at normal incidence, hold well below the gap and above the vibrations, and the polarisability is by Clausius and Mossotti's relation. A single permittivity is a mean over directions, and the single index and the reflectance follow from the mean electronic permittivity. The principal indices are listed lowest first, and the birefringence is their spread.", "Tensors have x along a and y in the plane of a and b, and a Born tensor is that of the atom at its site's listed position, with a row for each direction of the field. An element's sites are numbered in the structure's order.", "The structure's stability wasn't tested in HSE06.", "The remaining notes are on the crystal's structure and ground state.", "A real form can lie above another if it is made at high pressure or temperature. DFT can also misrank two forms, as r²SCAN puts rutile above anatase, and hcp Co above bcc.", "The gap in r²SCAN is typically 20 to 30% too narrow, by our tests.", "r²SCAN can choose the wrong magnetic order, or give one to a crystal that really has none."], "caution": "The crystal's structure or ground state is in some doubt; see the notes after the results.", "values": {"electronic_permittivity": 4.13, "refractive_index": 2.03, "principal_refractive_indices": [2.005, 2.047, 2.047], "birefringence": 0.042, "reflectance_below_the_gap": 0.116, "electronic_polarisability_Å3_per_formula_unit": 8.65, "electronic_permittivity_tensor": [[4.19, 0, 0], [0, 4.19, 0], [0, 0, 4.02]], "born_charges_e": [{"site": "Gd", "mean": 3.84, "tensor": [[3.96, 0, 0], [0, 3.96, 0], [0, 0, 3.6]]}, {"site": "O1", "mean": -2.54, "tensor": [[-2.6, 0, 0], [0, -2.6, 0], [0, 0, -2.42]]}, {"site": "O2", "mean": -2.57, "tensor": [[-2.66, 0, 0], [0, -2.66, 0], [0, 0, -2.39]]}]}, "measured": ["Measured on Gd2O3 (phase not stated): electronic permittivity 4.4 (from n squared).", "Measured on Gd2O3 (Ia-3): electronic permittivity 4.41 (square of refractive index).", "Measured on Gd2O3 (Ia-3): electronic permittivity 4.4 (square of refractive index).", "Measured on Gd2O3 (Ia-3): refractive index 1.96 (single crystal, median index).", "Measured on Gd2O3 (cubic, Ia-3): refractive index 1.96 (single crystal, at 589 nm, 298 K)."], "structure": {"cell": {"a": 3.726, "c": 5.903}, "sites": [["Gd", "2d", "1/3", "2/3", 0.2481], ["O", "1a", 0, 0, 0], ["O", "2d", "1/3", "2/3", 0.6458]], "relaxed_in": "r²SCAN", "starting_structure": "a calculated one from the Materials Project"}, "ground_state": {"method": "r²SCAN", "program": "dft", "energy_above_hull_meV_per_atom": 30, "magnetic_order": "antiferromagnetic"}, "notes_on_the_results": {"notes": ["The remaining notes are on the crystal's structure and ground state.", "The crystal lies 30 meV per atom above another structure of this formula, a measured one (COD 4004084) in space group Ia-3."]}, "run_times": {"this_property": ["HSE06 single point (10 atoms, 24 k-points, spin-polarised): 79 s on 16 vCPUs (AMD EPYC).", "HSE06 DFPT permittivity and Born charges with their ground state, 2 runs (10 atoms, spin-polarised): 8.8 min (24 k-points) and 12 min (80 k-points) on 16 vCPUs (AMD EPYC).", "Together these used 5.8 vCPU-hours."]}}